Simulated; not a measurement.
{"formula": "Cu2WO4", "space_group": "P-1", "property": "Bader charges", "method": {"name": "r²SCAN, with Bader's analysis of the density", "program": "our DFT code", "known_error": "In our tests on over 100 crystals, our DFT code's and VASP's mean charges of an element differed by 0.01 e in the median, and by about 0.3 e at most, in perchlorates, where our DFT code's match a calculation with all the electrons."}, "notes": ["Sites are numbered by element in the order of the structure's list, and are given only where an element's atoms differ by 0.05 e or more.", "A Bader charge is not an oxidation state: in a salt it's usually smaller, and in an alloy it also counts how the atoms share the space.", "Our own script averages the atoms' charges, and gives any maximum of the density on a bond between two like atoms of a non-metal or metalloid to those atoms.", "The values leave out spin–orbit coupling.", "The remaining notes are on the crystal's structure and ground state.", "r²SCAN binds monovalent Cu in oxides too weakly against divalent Cu and the metal, by about 0.1 eV for each Cu atom in our test against measurement. So it makes Cu₂O unstable against CuO and Cu, though the real one is stable.", "r²SCAN puts Cu's and Ag's filled d levels too high, so such a compound's gap is typically 0.8 to 1.5 eV too narrow, and can close."], "caution": "The crystal's structure or ground state is in some doubt; see the notes after the results.", "values": {"mean_charges_e": {"Cu": 0.73, "W": 3.02, "O": -1.12}, "charges_of_unlike_sites_e": {"Cu1": 0.61, "Cu2": 0.71, "Cu3": 0.75, "Cu4": 0.68, "Cu5": 0.83, "O1": -1.13, "O2": -1.09, "O3": -1.05, "O4": -1.05, "O5": -1.27, "O6": -1.18, "O7": -1.19, "O8": -1.0}, "mean_basin_volumes_Å3": {"Cu": 13.7, "W": 9.3, "O": 12.7}}, "structure": {"cell": {"a": 5.861, "b": 7.892, "c": 8.141, "alpha": 110.18, "beta": 95.09, "gamma": 92.99}, "sites": [["Cu", "1a", 0, 0, 0], ["Cu", "1b", 0, 0, 0.5], ["Cu", "2i", 0.1282, 0.3615, 0.0479], ["Cu", "2i", 0.1429, 0.2423, 0.3368], ["Cu", "2i", 0.2193, 0.7041, 0.4013], ["W", "2i", 0.3476, 0.6381, 0.7748], ["W", "2i", 0.4913, 0.0719, 0.82], ["O", "2i", 0.1342, 0.6644, 0.6026], ["O", "2i", 0.1391, 0.5417, 0.8756], ["O", "2i", 0.2494, 0.0651, 0.6695], ["O", "2i", 0.28, 0.8217, 0.2473], ["O", "2i", 0.2921, 0.9226, 0.9488], ["O", "2i", 0.4196, 0.287, 0.0085], ["O", "2i", 0.4341, 0.1735, 0.2867], ["O", "2i", 0.4892, 0.4537, 0.6582]], "relaxed_in": "r²SCAN", "starting_structure": "a calculated one from the Materials Project"}, "ground_state": {"method": "r²SCAN", "program": "our DFT code", "energy_above_hull_meV_per_atom": 54, "magnetic_order": "none"}, "notes_on_the_results": {"notes": ["The remaining notes are on the crystal's structure and ground state.", "The crystal's relaxation began in space group P1 with 28 atoms in the primitive cell, and ended within 0.03 Å of the higher symmetry of space group P-1.", "Learned potentials relaxed some other structures of this formula and put them higher, and DFT didn't calculate them, so one may still be lower."]}, "run_times": {"this_property": ["Our DFT code, r²SCAN single point with Bader charges (28 atoms, 120 k-points): 30 s on 16 vCPUs (AMD EPYC)."]}}